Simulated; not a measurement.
{"formula": "La4AuO7", "space_group": "C2/m", "property": "plasma frequency and Fermi velocity", "method": {"name": "r²SCAN", "program": "The DFT code and BoltzTraP2 26.3.1", "known_error": "In our tests on 28 metals, its plasma frequencies missed the measured ones by 13% in the median and were mostly too high, most of all in the magnets Fe and FeSn, at 1.7 and 2.6 times the measured."}, "notes": ["BoltzTraP2 interpolated the bands from 792 irreducible k-points. The sums over the Fermi surface are at 300 K, without spin–orbit coupling. The plasma frequency is Drude's, unscreened. All electrons are taken to have one mean free path λ, which isn't calculated. Correlations that make electrons heavier are left out."], "caution": "Some of these results are doubtful; see the notes after them.", "structure": {"cell": {"a": 13.228, "b": 4.251, "c": 9.275, "beta": 133.02}, "sites": [["La", "4i", 0.2493, 0, 0.8391], ["La", "4i", 0.4149, 0, 0.6107], ["Au", "2a", 0, 0, 0], ["O", "2b", 0, 0.5, 0], ["O", "4i", 0.0899, 0, 0.8854], ["O", "4i", 0.1994, 0, 0.5481], ["O", "4i", 0.3642, 0, 0.3037]], "relaxed_in": "r²SCAN", "starting_structure": "a calculated one from the Alexandria database"}, "values": {"plasma_frequency_eV": 2.29, "rms_fermi_velocity_1e5_m_per_s": 9.31, "resistivity_times_mean_free_path_1e-16_ohm_m2": 86.7, "lowest_plasma_frequency_eV": 0.02, "highest_plasma_frequency_eV": 3.96, "resistivity_times_mean_free_path_along_best_axis_1e-16_ohm_m2": 29.0, "resistivity_times_mean_free_path_along_worst_axis_1e-16_ohm_m2": null}, "ground_state": {"method": "r²SCAN", "program": "dft", "energy_above_hull_meV_per_atom": 56, "magnetic_order": "none"}, "notes_on_the_results": {"notes": ["The plasma frequency is 3.96 eV along b, 0.25 along a and 0.02 normal to the ab plane, with a root mean square of 2.29. On their own k-mesh, these sums have 0.037 states per eV and atom at the Fermi level.", "The resistivity times λ is 29.0 × 10⁻¹⁶ Ω m² along b, 7400 along a and over 100000 normal to the ab plane, with a harmonic mean of 86.7. A product of over 999 isn't given as a value, since it is only rough, and the k-mesh's noise can make it far too low.", "A plasma frequency under 0.2 eV may be mostly the k-mesh's noise.", "Its free electrons move almost only along one direction. Such a metal often opens a gap by a Peierls distortion, which needs a larger cell or less symmetry than the relaxation allows."]}, "run_times": {"this_property": ["r²SCAN single point with band energies, 5 runs (12 atoms, 288 k-points): from 15 s (bands at 104 k-points) to 27 s (bands at 792 k-points) on 16 vCPUs (AMD EPYC), summing to 1.7 min.", "BoltzTraP2, band interpolation and Boltzmann transport, 3 runs (12 atoms, 1 band): from 2 s (104 irreducible k-points) to 4 s (792 irreducible k-points) on 4 vCPUs (AMD EPYC), summing to 8 s.", "Together these used 27 vCPU-minutes."]}}